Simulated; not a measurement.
{"formula": "K2TlVSe4", "space_group": "I-42m", "property": "effective masses", "method": {"name": "r²SCAN+rVV10 without spin–orbit coupling or phonons, as the bare bands' conductivity masses, averaged over each edge's carriers at 300 K", "program": "The DFT code and BoltzTraP2 26.3.1", "known_error": "In our tests against HSE06 with spin–orbit coupling, r²SCAN's mean masses were 8% off for the electrons of 12 semiconductors and 13% off for the holes of nine, which were mostly too light."}, "notes": ["A carrier's mass is the harmonic mean over directions.", "The distance to the next band is the least at one k-point, among the states within 0.1 eV of the edge.", "Spin–orbit coupling on its heavy atoms can change the masses markedly.", "Coordinates of k are in the reciprocal axes of the conventional cell.", "The remaining notes are on the crystal's structure and ground state.", "The gap in r²SCAN+rVV10 is typically 20 to 30% too narrow, by our tests."], "caution": "Some of these results are doubtful; see the notes after them.", "values": {"electron_mass_mₑ": 1.4, "electron_masses_by_direction_mₑ": {"in the ab plane": 1.7, "along c": 1.1}, "electron_density_of_states_mass_mₑ": 1.4, "effective_density_of_conduction_states_at_300_K_per_cm3": 4e+19, "conduction_bottom_at": "zone-boundary point k = (1, 0, 0)", "distance_to_the_next_conduction_band_eV": 0.61, "hole_mass_mₑ": 1.2, "hole_masses_by_direction_mₑ": {"in the ab plane": 1.5, "along c": 0.82}, "hole_density_of_states_mass_mₑ": 3.1, "effective_density_of_valence_states_at_300_K_per_cm3": 1.3e+20, "valence_top_at": "zone-boundary point k = (1, 0, 0)", "distance_to_the_next_valence_band_eV": 0.01}, "structure": {"cell": {"a": 7.832, "c": 7.693}, "sites": [["K", "4c", 0, 0.5, 0], ["Tl", "2a", 0, 0, 0], ["V", "2b", 0, 0, 0.5], ["Se", "8i", 0.1646, 0.1646, 0.3201]], "relaxed_in": "r²SCAN+rVV10", "starting_structure": "a calculated one from the Open Quantum Materials Database"}, "ground_state": {"method": "r²SCAN+rVV10", "program": "dft", "energy_above_hull_meV_per_atom": 19, "magnetic_order": "none"}, "notes_on_the_results": {"notes": ["HSE06 puts the valence top at zone-boundary point k = (0.5, 0, 0.5), so the holes' masses may differ from these."]}, "run_times": {"this_property": ["r²SCAN+rVV10 single point with band energies (8 atoms, 45 k-points, bands at 30 k-points): 18 s on 4 vCPUs (Intel Xeon).", "r²SCAN+rVV10 single point with band energies, 5 runs (8 atoms, 45 k-points): from 8 s (bands at 121 k-points) to 49 s (bands at 134 k-points) on 16 vCPUs (Intel Xeon), summing to 2.4 min.", "BoltzTraP2, band interpolation and Boltzmann transport (8 atoms, 6 bands, 509 irreducible k-points): 13 s on 4 vCPUs (Intel Xeon).", "Together these used 40 vCPU-minutes."]}}